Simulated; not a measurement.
{"formula": "Cd4SeS3", "space_group": "Pmn2_1", "property": "point defect", "of": {"defect": "S on Se's site"}, "method": {"name": "HSE06 supercell at one k-point, with the atoms held where r²SCAN+rVV10 left them after a search in PBEsol, and corrected for its size", "program": "VASP 6.6.1, with our DFT code for the band gap and the permittivities, and pydefect 0.10.1 for the correction"}, "notes": ["Charges from +2 to −2 were calculated, in a supercell of 48 atoms whose images lie 9.9 Å apart. There, at one mean-value k-point, away from Γ, VASP relaxed 17 defect structures with PBEsol, and then, with r²SCAN+rVV10, the best at each charge that the defect held. A relaxation stops, often at its first step in the second functional, once it is predicted to gain under 4 meV more in the first or 8 meV in the second, and that gain is counted. One that runs out of steps may have up to 50 meV left. The size correction (after Kumagai and Oba) uses a static permittivity of 8.8 to 9.4 by axis.", "VASP then ran HSE06 on one of the defect's structures and on the perfect cell, with the atoms held. Those are the states that were stable in r²SCAN or might become so, and the hybrid hasn't tested any other charge. The valence-band top is the perfect cell's highest level, moved by r²SCAN's step from its k-point to the true top, and the gap of 2.0 eV is HSE06's by our DFT code.", "An electron that might trap itself beside it wasn't sought. Only the nearest neighbours are listed, so longer bonds may be left out.", "The remaining notes are on the crystal's structure and ground state.", "The gap in r²SCAN+rVV10 is typically 20 to 30% too narrow, by our tests."], "structure": {"cell": {"a": 8.371, "b": 7.25, "c": 6.812}, "sites": [["Cd", "2a", 0, 0.163, 0], ["Cd", "2a", 0, 0.8217, 0.4838], ["Cd", "4b", 0.2439, 0.6624, 0.9828], ["Se", "2a", 0, 0.1649, 0.6116], ["S", "2a", 0, 0.8295, 0.1113], ["S", "4b", 0.2491, 0.3342, 0.1104]], "relaxed_in": "r²SCAN+rVV10", "starting_structure": "a calculated one from the Alexandria database"}, "values": {"host_band_gap_eV": 2.04, "stable_charges": [0], "transition_levels": []}, "ground_state": {"method": "r²SCAN+rVV10", "program": "our DFT code", "energy_above_hull_meV_per_atom": 2, "magnetic_order": "none"}, "notes_on_the_results": {"notes": ["The defect is neutral at every Fermi level, with no level found in the gap. No positive state was found to be stable in the gap. No negative state was found to be stable in the gap.", "Counting from the valence-band top, the study from r²SCAN+rVV10's energies, in the same gap, has no level in the gap.", "At a charge of 0, it has 4 Cd at 2.55 Å, where Se had 4 Cd at 2.64 Å."], "on_the_method": {"known_error": "This sort of defect wasn't checked systematically, but donors' levels deeper than 0.1 eV were 0.3 eV from measured ones on average, and anion vacancies' 0.5 eV."}}, "run_times": {"this_property": ["Our DFT code, r²SCAN single point, 2 runs (16 atoms): 15 s (24 k-points) and 40 s (96 k-points) on 4 vCPUs (AMD EPYC).", "Our DFT code, r²SCAN single point with band energies (16 atoms, 24 k-points, bands at 72 k-points): 18 s on 16 vCPUs (AMD EPYC).", "Our DFT code, r²SCAN single point with band energies (16 atoms, 24 k-points, bands at 5 k-points): 21 s on 4 vCPUs (AMD EPYC).", "Our DFT code, HSE06 single point (16 atoms, 36 k-points): 2.8 min on 16 vCPUs (AMD EPYC).", "Our DFT code, r²SCAN single point with band energies (16 atoms, 54 k-points, bands at 4 k-points): 33 s on 4 vCPUs (Intel Xeon Platinum 8259CL).", "Our DFT code, r²SCAN DFPT Γ-point phonons, permittivity and Born charges with their ground state (16 atoms, 36 k-points, 100-point k-mesh for the density and further k-points of its own for the field's response): 7.2 min on 4 vCPUs (Intel Xeon 6975P-C).", "pydefect, finite-size charge corrections, 14 runs: 2 to 3 s each on 4 vCPUs, summing to 30 s.", "Its runs, timed or not, include those on the perfect crystal, and the semilocal search for the defect's structures."]}}